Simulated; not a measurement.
{"material": "Pnma Ni₂Si(101) on P6/mmm NdGa₂(0001)", "family": "joints between two conductors", "design": {"substrate": "NdGa2", "film": "Ni2Si", "fit": 1}, "method": "One abrupt interface between two stoichiometric slabs in vacuum, at 0 K, with the film strained to the substrate. Indices are on the axes of each space group's standard setting. Each crystal was relaxed beforehand in r²SCAN+rVV10 in VASP. The learned potential PET-MAD ranked its faces and endings, and with D3 chose the arrangement, and but for magnetic metals and some other magnets set the film's thinning and inner displacements and each slab's far face, which DFT holds as they are. r²SCAN+rVV10 in our DFT code (PAW, 480 eV, dipole correction) relaxed up to 6 Å on each side of the interface, and the same atoms of each slab alone, for up to three pairs of endings. The values are those of the pair with the highest work of separation less the cost of its two cuts, which is the potential's less what the bare slabs gain in DFT.", "check_against_measurements": {"summary": "The works were compared with published values for 30 pairs. The 6 pairs of solid elements, whose values rest on estimated surface energies, were 0.27 J/m² off (root mean square), but the 24 of a metal on a carbide, nitride or boride, mostly measured as liquid drops and then raised by 28% (the median by which the solid metals' calculated surface energies exceed their liquids' measured surface tensions), were 1.3 J/m² too high on average, and their differences hardly beat predicting none (1.15 against 1.26 J/m²). The work functions of 41 faces, nearly all of elements, were 0.31 eV off, and 0.11 eV too low on average. Works between other compounds, and the distance, are unchecked. About a fifth of the library was added after this comparison: most of its magnets, ordered alloys and semimetals, every crystal of over 24 atoms, and those with Pr, Nd or a noble gas.", "properties": {"work of separation": {"bar": "missed, with an error in a change of 1.18 J/m², against a bar of 0.45 and 1.44 for predicting no change", "least_change_taken_as_resolved": "1.45 J/m²"}, "contact potential": {"bar": "missed, with an error in a change of 0.41 eV, against a bar of 0.30 and 0.82 for predicting no change", "least_change_taken_as_resolved": "0.45 eV"}}}, "warnings": ["The 4f electrons of Nd are held in the core, as for a trivalent atom, by pslibrary's PAW files with an added f projector that was set by agreement with VASP.", "Nothing tests how far the two crystals would react in time, or whether this interface could be grown. Other faces, endings or oxygen contents can give very different values."], "substrate": {"formula": "NdGa2", "space_group": "P6/mmm", "lattice_lengths_A": [4.232, 4.232, 4.293], "face": "(0001)", "cells_in_the_ending": 1, "outer_planes_before_relaxing": "Nd, Ga₂ at 2.1 Å", "on_the_relaxed_bare_face": "each element's outermost atom lies at a depth of 0.0 Å for Nd and 2.0 Å for Ga", "bare_work_function_eV": 3.58}, "film": {"formula": "Ni2Si", "space_group": "Pnma", "lattice_lengths_A": [4.913, 3.698, 6.996], "face": "(101)", "cells_in_the_ending": 1, "outer_planes_before_relaxing": "NiSi, Ni₂Si at 0.7 Å, Ni at 1.2 Å, NiSi at 2.2 Å", "on_the_relaxed_bare_face": "each element's outermost atom lies at a depth of 0.0 Å for Si and 0.2 Å for Ni", "note": "The lattice lengths are the unstrained crystal's, and the bare levels the strained film's.", "bare_work_function_eV": 5.03}, "fit": "2 cells of Ni₂Si(101) on 4 of NdGa₂(0001), with [010] along [1-100], in 62.0 Å² and 108 atoms; the film is strained by −0.9% and −1.0% in the plane and +1.2% along its normal", "values": {"work_of_separation_J_per_m2": 3.12, "shortest_distance_across_A": 2.62, "contact_potential_eV": 1.45}, "standard_errors": {}, "definitions": {"work_of_separation_J_per_m2": "The energy to part the interface into two relaxed slabs, with the film still strained.", "shortest_distance_across_A": "The shortest distance between an atom of the substrate and one of the film.", "contact_potential_eV": "The film's work function less the substrate's, on the bare faces that join."}, "search": ["the learned potential PET-MAD, with D3's dispersion, relaxed 48 placings of 6 pairs of endings, and has a work of separation of 3.10 J/m² for this one", "NdGa₂ ends, before relaxing and in one cell of its face, in Nd, Ga₂ at 2.1 Å", "Ni₂Si ends, before relaxing and in one cell of its face, in NiSi, Ni₂Si at 0.7 Å, Ni at 1.2 Å, NiSi at 2.2 Å", "the potential has no spin, and was given La in place of Nd"], "other_endings": ["in the same DFT with Ni₂Si ending in NiSi, Ni₂ at 0.5 Å, NiSi at 1.0 Å, NiSi at 2.1 Å, which ranks 0.11 J/m² behind: contact potential +1.41 eV and work of separation 3.05 J/m², with a bare work function of 4.99 eV for Ni₂Si and Ni–Nd nearest across (its joined cell's furthest atom, of Si, moved 0.43 Å)", "in the same DFT with NdGa₂ ending in Ga₂, Nd at 2.1 Å and Ni₂Si ending in NiSi, Ni₂ at 0.5 Å, NiSi at 1.0 Å, NiSi at 2.1 Å, which ranks 0.43 J/m² behind: contact potential +0.65 eV and work of separation 2.78 J/m², with a bare work function of 4.34 eV for NdGa₂, a bare work function of 4.99 eV for Ni₂Si and Ni–Ga nearest across (its joined cell's furthest atom, of Ga, moved 0.57 Å)"], "bonding": "shortest distance across 2.62 Å (Ni–Nd, the film's atom first); contacts within 1.17 times their covalent radii and 0.7 Å of both atoms' shortest: Ni–Nd 14.5 per nm² at 2.62–3.37 Å, Si–Nd 6.4 per nm² at 2.90–3.27 Å", "structure": {"cell_A": [[0.0, 7.33, 0.0], [-8.464, 0.0, 0.0], [0.0, 0.0, 38.4]], "symbols": "Ga Ga Nd Ga Ga Nd Ga Ga Nd Ga Ga Nd Ga Ga Nd Ga Ga Nd Ga Ga Nd Ga Ga Nd Ga Ga Nd Ga Ga Nd Ga Ga Nd Ga Ga Nd Si Ni Ni Ni Si Ni Ni Si Ni Ni Ni Si Si Ni Ni Ni Si Ni Ni Si Ni Ni Ni Si Si Ni Ni Ni Si Ni Ni Si Ni Ni Ni Si Si Ni Ni Ni Si Ni Ni Si Ni Ni Ni Si Si Ni Ni Ni Si Ni Ni Si Ni Ni Ni Si Si Ni Ni Ni Si Ni Ni Si Ni Ni Ni Si", "substrate_atoms": 36, "positions_from_the_learned_potential_A": [[-4.23, 2.43, 7.18], [-2.11, 1.21, 7.18], [-4.22, 7.33, 9.13], [-4.23, 2.44, 11.35], [-2.12, 1.22, 11.35], [-4.22, 0.01, 13.54], [-4.24, 2.47, 15.86], [-2.1, 1.24, 15.63], [-4.31, 0.02, 17.8], [-6.35, 6.1, 7.18], [-4.23, 4.88, 7.18], [-6.34, 3.66, 9.13], [-6.35, 6.11, 11.35], [-4.23, 4.89, 11.35], [-6.36, 3.67, 13.57], [-6.38, 6.09, 15.9], [-4.24, 4.9, 15.6], [-6.26, 3.68, 18.32], [-8.46, 2.43, 7.18], [-6.35, 1.21, 7.18], [-8.46, 7.33, 9.13], [0.0, 2.44, 11.35], [-6.35, 1.22, 11.35], [-8.46, 0.01, 13.56], [-8.43, 2.44, 15.98], [-6.36, 1.22, 15.6], [-8.45, 7.33, 18.05], [-2.11, 6.1, 7.18], [-8.46, 4.88, 7.18], [-2.11, 3.66, 9.13], [-2.12, 6.11, 11.35], [0.0, 4.89, 11.35], [-2.1, 3.67, 13.55], [-2.11, 6.12, 15.9], [-0.01, 4.88, 15.66], [-2.09, 3.68, 17.9], [-6.64, 3.7, 31.22], [-8.25, 5.53, 30.94], [-4.37, 3.7, 30.6], [-2.4, 5.53, 30.65], [-1.13, 3.7, 30.6], [-6.03, 5.53, 30.05], [-7.7, 3.7, 29.17], [-4.0, 5.53, 29.1], [-2.67, 3.7, 28.79], [-0.86, 5.53, 28.69], [-5.3, 3.7, 28.29], [-7.03, 5.53, 27.99], [-0.94, 3.7, 27.3], [-2.68, 5.53, 27.02], [-7.13, 3.7, 26.6], [-5.23, 5.53, 26.57], [-3.89, 3.7, 26.4], [-0.31, 5.53, 26.09], [-1.92, 3.7, 25.22], [-6.81, 5.52, 24.87], [-5.44, 3.7, 24.72], [-3.58, 5.54, 24.69], [-8.01, 3.69, 24.25], [-1.29, 5.53, 23.99], [-3.62, 3.7, 23.32], [-5.42, 5.5, 22.97], [-1.35, 3.7, 22.62], [-8.02, 5.53, 22.5], [-6.76, 3.7, 22.11], [-3.03, 5.54, 22.11], [-4.72, 3.7, 21.31], [-1.12, 5.54, 20.75], [-8.33, 3.7, 20.48], [-6.38, 5.58, 20.6], [-2.47, 3.69, 20.49], [-4.08, 5.46, 20.03], [-6.64, 0.03, 31.22], [-8.25, 1.87, 30.94], [-4.37, 0.03, 30.6], [-2.4, 1.87, 30.65], [-1.13, 0.03, 30.6], [-6.03, 1.87, 30.05], [-7.7, 0.03, 29.17], [-4.0, 1.87, 29.1], [-2.67, 0.03, 28.79], [-0.86, 1.86, 28.69], [-5.3, 0.03, 28.29], [-7.03, 1.87, 27.99], [-0.94, 0.03, 27.3], [-2.68, 1.87, 27.02], [-7.13, 0.03, 26.6], [-5.23, 1.87, 26.57], [-3.89, 0.03, 26.4], [-0.31, 1.86, 26.09], [-1.92, 0.03, 25.22], [-6.81, 1.87, 24.88], [-5.47, 0.03, 24.7], [-3.58, 1.85, 24.69], [-8.04, 0.03, 24.27], [-1.29, 1.86, 23.99], [-3.7, 0.03, 23.28], [-5.42, 1.89, 22.97], [-1.41, 0.03, 22.62], [-8.02, 1.86, 22.49], [-6.65, 0.03, 22.29], [-3.02, 1.85, 22.12], [-4.68, 0.02, 21.2], [-1.11, 1.85, 20.74], [-8.26, 0.03, 20.72], [-6.38, 1.81, 20.59], [-2.4, 0.04, 20.27], [-4.08, 1.92, 20.05]], "relaxed_positions_A": [[-4.23, 2.43, 7.18], [-2.11, 1.21, 7.18], [-4.22, 7.33, 9.13], [-4.23, 2.44, 11.35], [-2.12, 1.22, 11.35], [-4.23, -0.0, 13.47], [-4.24, 2.44, 15.73], [-2.09, 1.23, 15.56], [-4.28, 0.01, 17.68], [-6.35, 6.1, 7.18], [-4.23, 4.88, 7.18], [-6.34, 3.66, 9.13], [-6.35, 6.11, 11.35], [-4.23, 4.89, 11.35], [-6.35, 3.67, 13.49], [-6.37, 6.09, 15.73], [-4.23, 4.9, 15.62], [-6.21, 3.68, 18.13], [-8.46, 2.43, 7.18], [-6.35, 1.21, 7.18], [-8.46, 7.33, 9.13], [0.0, 2.44, 11.35], [-6.35, 1.22, 11.35], [-8.46, 0.0, 13.49], [-8.44, 2.44, 15.79], [-6.36, 1.23, 15.57], [-8.46, 7.33, 17.89], [-2.11, 6.1, 7.18], [-8.46, 4.88, 7.18], [-2.11, 3.66, 9.13], [-2.12, 6.11, 11.35], [0.0, 4.89, 11.35], [-2.11, 3.67, 13.48], [-2.1, 6.12, 15.71], [0.0, 4.88, 15.61], [-2.13, 3.67, 17.77], [-6.6, 3.7, 31.12], [-8.21, 5.53, 30.84], [-4.33, 3.7, 30.5], [-2.36, 5.53, 30.55], [-1.09, 3.7, 30.5], [-5.98, 5.53, 29.95], [-7.66, 3.7, 29.06], [-3.96, 5.53, 29.0], [-2.63, 3.7, 28.69], [-0.82, 5.53, 28.59], [-5.26, 3.7, 28.19], [-6.99, 5.53, 27.89], [-0.9, 3.69, 27.2], [-2.64, 5.53, 26.92], [-7.09, 3.7, 26.49], [-5.19, 5.53, 26.47], [-3.85, 3.7, 26.3], [-0.27, 5.53, 25.99], [-1.87, 3.69, 25.12], [-6.76, 5.52, 24.8], [-5.39, 3.7, 24.63], [-3.52, 5.54, 24.54], [-7.92, 3.7, 24.06], [-1.23, 5.53, 23.89], [-3.7, 3.69, 23.12], [-5.48, 5.49, 22.85], [-1.41, 3.69, 22.53], [-8.08, 5.53, 22.3], [-6.81, 3.69, 21.87], [-3.04, 5.54, 21.96], [-4.76, 3.69, 21.12], [-1.15, 5.53, 20.53], [-8.38, 3.7, 20.27], [-6.39, 5.58, 20.44], [-2.49, 3.69, 20.36], [-4.09, 5.45, 19.87], [-6.6, 0.03, 31.12], [-8.21, 1.86, 30.84], [-4.33, 0.03, 30.5], [-2.36, 1.87, 30.55], [-1.09, 0.03, 30.5], [-5.98, 1.86, 29.95], [-7.66, 0.03, 29.06], [-3.96, 1.87, 29.0], [-2.63, 0.03, 28.69], [-0.82, 1.86, 28.59], [-5.26, 0.03, 28.19], [-6.99, 1.86, 27.89], [-0.9, 0.03, 27.2], [-2.64, 1.86, 26.92], [-7.09, 0.03, 26.49], [-5.19, 1.86, 26.47], [-3.85, 0.03, 26.3], [-0.27, 1.86, 25.99], [-1.87, 0.03, 25.12], [-6.76, 1.87, 24.81], [-5.42, 0.03, 24.61], [-3.52, 1.85, 24.54], [-7.95, 0.03, 24.08], [-1.23, 1.86, 23.89], [-3.76, 0.03, 23.1], [-5.48, 1.9, 22.85], [-1.45, 0.03, 22.51], [-8.08, 1.86, 22.3], [-6.68, 0.03, 22.05], [-3.04, 1.85, 21.96], [-4.68, 0.02, 21.03], [-1.15, 1.85, 20.53], [-8.33, 0.03, 20.55], [-6.39, 1.8, 20.44], [-2.42, 0.03, 20.08], [-4.09, 1.92, 19.87]], "largest_force_eV_per_A": 0.033}, "run_times": ["structure search with the learned potential PET-MAD and D3 (108 atoms): 215 s on 16 vCPUs (AMD EPYC).", "r²SCAN+rVV10 relaxation of a slab in our DFT code, 5 runs (72 to 108 atoms): 57 to 294 s each on 16 vCPUs (AMD EPYC, Intel Xeon).", "r²SCAN+rVV10 single point of a slab in our DFT code, 5 runs (72 to 108 atoms): 69 to 393 s each on 16 vCPUs (AMD EPYC).", "r²SCAN+rVV10 relaxation of a slab in our DFT code, 2 runs (36 atoms): 160 to 539 s each on 16 vCPUs (AMD EPYC, Intel Xeon).", "r²SCAN+rVV10 single point of a slab in our DFT code, 2 runs (36 atoms): 92 to 131 s each on 16 vCPUs (AMD EPYC)."]}